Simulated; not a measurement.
{"formula": "Li2Pt(OH)6", "space_group": "P2_1/c", "property": "relaxed structure and formation energy", "method": {"name": "r²SCAN", "program": "dft", "known_error": "On oxides and halides in our tests, it missed measured formation enthalpies by 0.07 eV per atom and volumes by 1% on average. Its competing phases and elements may have used any of our builds. Put on one zero, their energies agreed within 0.13 meV per atom in nine of ten, but about one magnetic run in fifty ended in another state."}, "notes": ["A learned potential took the relaxation's first steps, and DFT finished it. No distortion of lower symmetry was looked for, except any that an order of spins or orbitals brings, so the crystal may be unstable against one.", "The values with spin–orbit coupling rest on a further run, with no atom moved. All the others leave it out.", "The hull is built from a list of measured and predicted phases of these elements, in the same method. Most of those were relaxed by a learned potential and then loosely by DFT, which in a few left the potential's cell as it was.", "In our tests the cohesive energies of 22 transition metals missed by 0.4 eV per atom on average, and a compound carries its elements' errors in proportion.", "The formation energy leaves out zero-point energy, which matters with so much hydrogen.", "A label such as O1 counts that element's sites, in the structure's order.", "The formation energy is relative to bcc Li, fcc Pt, O₂ molecules and H₂ molecules.", "In our tests on compounds of Rh, Ir, Pd, Pt or Au with oxygen or a halogen, the gap in r²SCAN was typically 30 to 50% narrower than HSE06's, which may itself be too wide."], "values": {"formation_energy_eV_per_atom": -1.241, "energy_above_hull_meV_per_atom": 0, "cohesive_energy_eV_per_atom": 3.9, "band_gap_eV": 3.07, "gap_is_direct": false, "least_direct_gap_eV": 3.12, "density_g_per_cm3": 4.25, "volume_Å3_per_atom": 8.1, "magnetic_order": "none", "formation_energy_with_spin_orbit_eV_per_atom": -1.247, "band_gap_with_spin_orbit_eV": 3.04, "least_direct_gap_with_spin_orbit_eV": 3.04, "dimensions_of_bonding": 3, "is_polar": false, "nearest_neighbours_Å": {"O–H": 0.97, "Li–O": 1.91, "Pt–O": 2.01}, "neighbours": {"Li": "4 O (1 at 1.91, 1 at 1.93 and 2 at 1.99 Å) [LiO₄, with angles of 85 to 131°]", "Pt": "6 O (2 at 2.01 and 4 at 2.02 Å) [PtO₆ octahedron, angles 83 to 97°]", "O1 and O2": "1 H at 0.97 to 0.98 Å, 1 Li at 1.93 to 1.99 Å and 1 Pt at 2.01 to 2.02 Å", "O3": "1 H at 0.98 Å, 2 Li at 1.91 and 1.99 Å and 1 Pt at 2.02 Å", "H1": "1 O at 0.97 Å, facing 1 O at 2.00 Å (O–H···O 158°)", "H2 and H3": "1 O at 0.98 Å, facing 1 O at 1.82 Å (O–H···O 156 to 163°)"}, "shortest_distances_of_other_pairs_Å": {"Li–Pt": 2.9, "Li–Li": 3.44}, "lowest_mixture_of_other_formulas": [{"formula": "Li2Pt(OH)6·2H2O", "space_group": "P2_1/c", "share_of_atoms": 0.84, "formation_energy_eV_per_atom": -1.186, "structure_is_by_analogy": true}, {"formula": "Li2PtO3", "space_group": "C2", "share_of_atoms": 0.16, "formation_energy_eV_per_atom": -1.495, "structure_is_from": "the Materials Project"}], "energy_above_that_mixture_meV_per_atom": -5}, "structure": {"cell": {"a": 5.061, "b": 5.336, "c": 9.85, "beta": 113.94}, "sites": [["Li", "4e", 0.4419, 0.2392, 0.8449], ["Pt", "2a", 0, 0, 0], ["O", "4e", 0.0833, 0.2513, 0.3693], ["O", "4e", 0.2375, 0.736, 0.9534], ["O", "4e", 0.383, 0.0916, 0.1639], ["H", "4e", 0.0657, 0.7391, 0.7313], ["H", "4e", 0.1409, 0.5723, 0.9334], ["H", "4e", 0.492, 0.181, 0.1164]], "relaxed_in": "r²SCAN", "before_relaxation": {"source": "a guess, made by putting other elements into another crystal's structure, and relaxing or resizing it with learned potentials", "space_group": "P2_1/c", "cell": {"a": 5.082, "b": 5.42, "c": 9.838, "beta": 114.03}, "sites": [["Li", "4e", 0.4446, 0.2457, 0.848], ["Pt", "2a", 0, 0, 0], ["O", "4e", 0.0869, 0.2467, 0.3745], ["O", "4e", 0.2314, 0.7427, 0.948], ["O", "4e", 0.3847, 0.0814, 0.1662], ["H", "4e", 0.0612, 0.7466, 0.7266], ["H", "4e", 0.1339, 0.5824, 0.9302], ["H", "4e", 0.4946, 0.17, 0.1199]]}}, "notes_on_the_results": {"notes": ["Through its 4 O, Li shares an edge with 1 Pt, and corners with 2 Li (Li–O–Li 124°) and 2 Pt. Through its 6 O, Pt shares edges with 2 Li, and corners with 4 Li.", "Another structure of this formula, one from the Materials Project in space group P-3, lies 5 meV per atom above the crystal, which counts as a tie, and its volume is about 8% smaller.", "The relaxed crystal is itself among the listed phases, one built by analogy with a form of Li₂SnO₆H₆.", "No moments survive from a start with parallel spins.", "The band gap is indirect, from the zone-boundary point k = (0, 0.5, 0.5) to the zone-boundary point k = (0.5, 0.5, −0.5). The least direct gap lies at the zone-boundary point k = (0.5, 0.5, −0.5). Here k is in the reciprocal axes of the conventional cell."]}, "run_times": {"relaxation_and_ground_state": ["The learned potential PET-MAD, first guess at the structure, which DFT may not use (30 atoms): 15 s on 4 vCPUs (Intel Xeon).", "r²SCAN single point, 2 runs (30 atoms): 7 s (36 k-points, spin-polarised) and 8 s (168 k-points) on 16 vCPUs (Intel Xeon).", "r²SCAN single point (30 atoms, 24 k-points): 11 s on 4 vCPUs (Intel Xeon).", "r²SCAN relaxation (30 atoms, 36 k-points, 6 steps): 9 s on 16 vCPUs (Intel Xeon).", "r²SCAN single point with band energies, 2 runs (30 atoms, 36 k-points): 6 s (bands at 22 k-points) and 13 s (bands at 96 k-points) on 16 vCPUs (Intel Xeon).", "r²SCAN+SOC single point with band energies (30 atoms, 24 k-points, bands at 12 k-points): 17 s on 16 vCPUs (Intel Xeon).", "Together these used 18 vCPU-minutes."]}}